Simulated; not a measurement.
{"film": "ScSi", "face": "ScSi(010)", "precursor": "ScCl3", "co_reactants": ["SiH3CH3"], "about": "A calculated cycle of thermal atomic layer deposition (ALD), in growth on one face of the film itself, so it says nothing of nucleation on another material. Its values are calculated, and use a measurement only where they say so. The precursor and the process may never have been tried, and volatility wasn't calculated. * marks an adsorbed species, (g) a gas and (s) a solid. Formulas show which atoms are joined, and no multiple bonds.", "caveat": "In rev-vdW-DF2's tests of this slab with Cl, CO and an adatom, a finer k-mesh than the energies' moved an energy of adsorption by up to 0.01 eV (0.6%), a wider cell (where the site was the same) by 0.007 eV (0.3%), and more held layers by 0.02 eV (1.1%), where the percentages are of those energies' mean size. Its low work function can bring the program's warning of density in the vacuum, but 7.5 Å more vacuum moved the energies of HN(CH₃)₂, CH₃ and Br by at most 0.001 eV (0.1% of their binding).", "series": ["Thermal ALD on ScSi(010) with SiH3CH3, in which the metal's precursor changes", "Thermal ALD on ScSi(010) from ScCl3, in which the co-reactant changes", "Thermal ALD from ScCl3 and SiH3CH3, in which the film or its face changes"], "conditions": "ScCl3 at 10 Pa for 2 s, then SiH3CH3 at 100 Pa for 10 s, each followed by 5 s in vacuum. Single ScCl3 units are in equilibrium with larger molecules, which are taken to land as such units with no barrier.", "method": {"slab": "The slab was cut from the crystal at rev-vdW-DF2's lattice (a = 3.975, b = 9.870, c = 3.658 Å), and is 7.6 Å thick, with its lowest 50% of atoms held and Sc and Si outermost. In rev-vdW-DF2 it had the lowest surface energy of 26 endings of 9 low-index faces that aren't polar, each in its smallest cell, at chemical potentials midway between those of the film's equilibria with its two neighbouring solids.", "dft": "Plane-wave PAW DFT in our DFT code. Each adsorbed fragment and each step was calculated alone on a slab about 11 to 14 Å wide. Learned potentials proposed poses and paths, and rev-vdW-DF2 gave the structures and the adsorbates' harmonic vibrations. r²SCAN+rVV10, optB88-vdW and RPBE are single points on those. optB88-vdW is close kin to rev-vdW-DF2, so their agreement shows little. RPBE has no dispersion, and can leave a molecule unbound on those structures, which acts as a false barrier to its landing, so its kinetics means little for bulky precursors.", "network": "The steps were listed by rule: the loss of each ligand, the scissions of small fragments, chosen transfers of H and of ligands, and the ways to volatile products. A step outside that list may be faster. A metal complex or silane that any of our cycles doses is taken only in the pose in which it lands, even where a step makes it on the face. Some have a form that is lower by 0.2 to about 2 eV, so such a step can be far too slow. No step here joins C* to C2*, which can matter. ", "rates": "Harmonic transition-state theory, on the adsorbates' own modes less a saddle's lowest, with those under 50 cm⁻¹ raised to that, and ideal gases with their full entropy. There's no tunnelling, and equivalent paths count once. Diffusion and a molecule's landing in its adsorbed state are assumed to have no barrier. An atom joins or leaves a solid, with no barrier, as a bare adatom. On a flat face a lone one usually lies well above the solid, so the last ligand may leave more easily at a real step or island. A metal atom can also do so with one of the face's O, as at a kink, and in a further run with one halogen. Either can give etching, which may or may not be real. Where DFT's layers of a compound film's own elements, or of Al or Zn, gather into islands, atoms also pass straight between those and the solids, which can speed etching as well as growth, though a step's values are a lone adatom's. Other atoms first have to leave theirs.", "simulation": "Our own mean-field rate equations, with 15 sites a nm² and nothing fitted to measurements, ran from the clean face for up to 100 cycles. Residues can go on building up for thousands, so even a growth that isn't marked as still changing may later fall, or stop. By-products never return, one with a metal, Si or B but no C or H leaves no faster than its vapour pressure in that functional allows (where it isn't also a reactant, and the calculated solids and 100 Pa of O2 can make it up; RPBE's is often many powers of ten above the others', and can give false etching), and the face keeps its structure. In a cycle, residues stay on top and block the face, and a solid that their chemical potentials favour is only noted. The precursor was also run by itself, on the steps that all its cycles on this face share, and once more with its metal's carbides, nitrides, oxides and phosphides free to grow and one atomic layer of the film within reach. Any carbon of its own can also become graphite, with no barrier, in a third such run, and in no other. In those three its own O, and its N except on a nitride, are crowded as its other fragments are. No other solid has a surface of its own, so the model can miss the growth of an oxide that ends a real window. The cycles ended sooner only where they repeated exactly, or were very slow to integrate. Any others are marked as still changing if their deposit varied by over 5% plus 0.005 atoms a nm² in the last 30, unless they swing. A swing's mean can depend on the time steps. The metal and each calculated compound of the film's two elements can grow, with no barrier to nucleation or to mixing, though a bare metal atom reaches a compound only through its pure solid, and one atomic layer of the earlier film can react in each cycle, or in the whole of a reactant's run by itself. Many windows rest on that depth. Si or B that nothing takes up stays adsorbed, so its dose limits itself by assumption. Bare foreign adatoms that are under 1e-20 a site name no solid, unless the face also holds islands of them, or bare carbon chains.", "crowding": "A fragment's binding weakens as in DFT's layers of it, or of one with the same two or more atoms other than H, and steeply beyond the densest, which a small cell can make too sharp for a large ligand. Any other, and NH3, is raised by the layer's spreading pressure times its van der Waals footprint, and if it's volatile by at most its binding. Any attraction in DFT's layers is left out, unless single atoms gather into islands. A gas with a calculated vapour pressure counts as volatile above 1e-4 Pa, a sharp switch that can itself start or stop the growth. Only this cycle's own layers lend their curves, so another cycle on this face may crowd the same fragment differently. A molecule that may lie on top of the layer takes almost no room, so one that evaporates slowly can pile up past a layer. A metal complex's saddle is raised as its reactants are, and any other by the mean of its two sides. There are no hydrogen bonds between unlike species, so NH3 and H2O are hindered too much. In 5678 of our rev-vdW-DF2 calculations of a fragment or a saddle in a layer of another, made after this rule was chosen, the mean rise was 0.52 eV, and 0.80 eV by this rule, whose mean error was 0.50 eV (77% of the rises' mean size). 40% of those layers were of O, CO, Cl or F, and 75% on pure metals. A full layer can jam, since a step's products need their whole size in it, which can give a false lack of growth. Growth can be very sensitive to those sizes: making one residue 7% smaller cut one cycle's a hundredfold, and giving fragments that differ only in H their own sizes, in place of one, moved some onsets by over 200 K, in several functionals alike. The model also assumes that H crowds only H, that bare metal atoms crowd only each other, that a co-reactant's own O, N, halogen, Si, B, Al or Zn species crowd only each other (but for O beside a halide or oxide precursor), and that all the rest crowd each other. In DFT's layers those groups do crowd each other. The assumption stands in for a real layer's defects and for reactions on top of it, so the groups' amounts can add up to more than a real face holds. One further run has a single group."}, "checks_against_measurements": ["This model missed our pass mark against published processes (70% of each outcome right, and temperatures within 50 K, better than guessing their median and 75% in order). So did an earlier version, whose cases guided its changes. It ran at its own doses, on flat faces, and is fitted to no case, but wasn't built blind to any. Growth counted, self-limited or not, at any temperature that the paper tried, unless one foreign solid stayed favoured. The figures are rev-vdW-DF2's. Its new cases are too few for a pass. Of 6 processes that grew the metal, it grew it in 3, but all of those are just old cases with one more dose. In 6 that grew an oxide or a nitride, it grew no metal, but nothing else either. For 7 precursors, its temperatures of decomposition were a mean 219 K from the published ones (42% of the absolute temperature; +162 K with its sign), or 120 K (23%; +40 K) if their carbon can become graphite, against 85 K for guessing their median. Many of the published ones are only upper bounds, and one is disputed. On the old cases, which are no test of the changes, it grew the metal in 19 of the 24 that did (RPBE in 4, and rev-vdW-DF2 in 2 if every adsorbate crowds every other), and wrongly in 3 of the 11 that didn't. It was off by 78 K (16%; +58 K) in 18 lowest reported temperatures of growth, against 47 K for guessing, and by 267 K (50%; +255 K) in 8 of decomposition, or 126 K (24%; +37 K) with graphite, against 86 K. Temperatures outside 50 to 650 °C count as those ends, and without graphite 9 of the 15 precursors didn't decompose below 650 °C. Most of the processes that grew the metal burn the ligands of Ru, Rh or Ir, and none confirms the model's growth from a chloride, or of a silicide or an aluminide.", "The model also missed our pass mark on published processes for Co, Cu, Ni, Pt, W and four nitrides, with no silicide or aluminide among them. They were listed beforehand, but the model was then changed after runs on closely related cycles, and a few weren't calculated. In rev-vdW-DF2 it grew the metal in 13 of 15 that did (7 if every adsorbate crowds every other, and 4 in RPBE), though two of those were only a Cu precursor's own decomposition. The count stayed at 13 until more of nitrogen's steps were added, which made it 14, but that came after these results had been seen, so the gain is no test. It grew the metal in just 2 of 12 more that had been set aside as poorer tests. It grew a conducting nitride in 2 of 10 that did, and only from 450 °C. Of 28 that gave an oxide, another nitride or nothing, it wrongly grew the conductor in 11 (4 with that crowding), and nothing in 14. With O₂ or O₃ as the only co-reactant, all 12 processes of Co, Cu, Ni and W really gave oxides, but it gave the metal in 7. It was off by a mean 122 K (23% of the absolute temperature; +89 K with its sign) in 11 lowest reported temperatures of growth, most of all on the nitrides, against 79 K for guessing their median. In 11 temperatures of decomposition, many only bounds and none on Cu or Ni, it was off by 264 K (51%; +264 K), or 135 K (26%; +84 K) with graphite, against 66 K. Those figures count as 650 °C the 2 that didn't grow below that, and the 7 that didn't decompose (1 with graphite).", "Against the tabulated enthalpies of 26 whole reactions of 12 precursors (halides, carbonyls and RuO₄), for each molecule of precursor, the mean absolute error was 1.57 eV (47% of the mean size) in rev-vdW-DF2, 1.59 (47%) in r²SCAN+rVV10, 1.94 (57%) in optB88-vdW and 1.76 (52%) in RPBE. Every one was too far uphill in every method, so the methods' spread doesn't show this error. VASP repeated three of them in all but RPBE, and was a further 0.05 to 0.36 eV uphill (2% to 13% of the error). In rev-vdW-DF2, 93 differences between them of over 0.3 eV (5.1 on average) were 15% off, and 95% had the right sign. So rev-vdW-DF2 missed our pass mark (0.5 eV and 15%). For 3 that burn two precursors' ligands, the mean absolute error was 5.53 eV (8.9% of the mean size) in rev-vdW-DF2, 4.46 (7.1%) in r²SCAN+rVV10, 5.67 (9.1%) in optB88-vdW and 4.88 (7.8%) in RPBE. So rev-vdW-DF2 missed our pass mark (the same).", "Against 15 barriers of small molecules on Ru, Rh, Ir and NiAl, derived from measurements (three are those of functionals that match molecular beams, one of them RPBE), the mean absolute error was 0.41 eV (46% of the mean size) in rev-vdW-DF2, 0.50 (55%) in r²SCAN+rVV10, 0.35 (39%) in optB88-vdW and 0.16 (18%) in RPBE. On average rev-vdW-DF2 put the 7 from the gas 0.56 eV (77%) too low, the 5 splittings on the surface 0.29 eV (31%) too low and the 3 recombinations 0.28 eV (22%) too high. In rev-vdW-DF2, 29 differences between them of over 0.2 eV (0.87 on average) were 58% off, and 86% had the right sign. So rev-vdW-DF2 missed our pass mark (0.2 eV and 25%, with differences under 50% off and 85% right in sign). RPBE met it. Trends between faces are barely tested. No measured case had a halogen, a precursor or a large ligand, or was on Mo or a silicide.", "Against 9 binding energies of H, O and small molecules on Ru, Rh and Ir, derived from measurements, the mean absolute error was 0.33 eV (29% of the mean size) in rev-vdW-DF2, 0.49 (43%) in r²SCAN+rVV10, 0.33 (29%) in optB88-vdW and 0.29 (25%) in RPBE. In rev-vdW-DF2, all of them were too strong. RPBE's error is mostly that of NH₃ and two alkanes, which it binds too weakly or not at all. In rev-vdW-DF2, 7 differences between them of over 0.2 eV (0.61 on average) were 25% off, and 100% had the right sign. So rev-vdW-DF2 missed our pass mark (0.2 eV and 25%, with differences under 50% off and 85% right in sign). Trends between faces are barely tested. No measured case had a halogen, a precursor or a large ligand, or was on Mo or a compound."], "this_network": {"fragments": 47, "steps": {"with a saddle": 48, "with no saddle on their lowest proposed path": 8, "with an estimated top": 7, "dropped, since a fragment of theirs falls apart by itself": 6, "left out for want of a value": 4}, "layers": 11, "left_out": ["ScCl2* + H* → ScCl* + HCl*", "SiCl3CH3* → CH3* + SiCl3*", "SiCl* + H* → HCl* + Si*", "SiHCl* → SiCl* + H*"]}, "how_steps_are_given": "Each functional's list is the reaction energy and the barrier (electronic, in eV), and log10 of the rate constant per second at 200, 300 and 400 °C. All are for the bare face, and count from reactants that lie apart, so crowding changes them. A rate is the constant times each reactant's coverage, and a landing's is for one site at its dose's pressure. The bonds and the prefactor are rev-vdW-DF2's, and the prefactor goes with the electronic barrier at 300 °C. The lists of fastest steps rank only scissions, chosen transfers and desorption, and not additions or most other reverse steps, which may be faster.", "cycle": {"simulation": "rev-vdW-DF2's at 400 °C", "outcome": "no growth of ScSi", "route": "A closed route for one unit of film, which doesn't run at any useful rate. It's pieced together from the commonest steps in any of that simulation's cycles, with a preference for taking up a co-reactant and for ordinary by-products.", "net": {"reaction": "1/2 [ScCl3]2(g) + 5/2 SiH3CH3(g) → ScSi(s) + 3/2 SiCl2(g) + 5/2 H2(g) + 5/2 CH4(g)", "electronic energy, and free energy at 200, 300 and 400 °C with each gas at 1 bar, in eV": {"rev-vdW-DF2": [2.47, 0.57, 0.19, -0.2], "r²SCAN+rVV10": [3.11, 1.21, 0.82, 0.44], "optB88-vdW": [2.74, 0.84, 0.46, 0.07], "RPBE": [2.63, 0.72, 0.34, -0.04]}, "agreement": "The functionals agree on the sign at 300 °C, where they differ by up to 0.63 eV, or 139% of its mean size.", "by_other_methods": {"about": "Enthalpy at 298 K, partly from measurement. The gases and the solid's free atoms are in each method, in Gaussians, with rev-vdW-DF2's vibrations. The atoms condense by their elements' measured enthalpies of sublimation (CRC Handbook, 2000), and a compound forms from its elements in rev-vdW-DF2. It has no spin–orbit coupling, whose lowering of a heavy atom would put deposition further downhill. No rate or simulation uses it. Against the tabulated enthalpies of 12 reductions of gaseous halides and oxides by H₂, the mean absolute error was 0.46 eV (20% of the mean size) in ωB97M-V, 0.55 (23%) in ωB97M(2) and 0.35 (15%) in CCSD(T). So ωB97M-V missed our pass mark (0.5 eV and 15%). On the 26 reactions by which the slabs' methods were checked, the mean absolute error was 0.72 eV (21% of the mean size) in ωB97M-V, 0.85 (25%) in ωB97M(2) and 0.32 (9.4%) in CCSD(T). On the 3 that burn ligands, the mean absolute error was 1.68 eV (2.7% of the mean size) in ωB97M-V, 1.68 (2.7%) in ωB97M(2) and 0.32 (2.1%) in CCSD(T) (on the 1 that gave a value). No scored case had Rh or Ir.", "enthalpy_at_25_°C_eV": {"CCSD(T)": 2.87, "ωB97M-V": 2.55, "ωB97M(2)": 2.74}}}, "doses": [{"dose": "ScCl3", "sum": "1/2 [ScCl3]2(g) + 5/2 Si* → ScSi(s) + 3/2 SiCl2(g)", "steps": [{"step": "[ScCl3]2(g) → 2 ScCl3*", "times": "1/2", "rev-vdW-DF2": [-5.98, 0.0, 3.7, 3.6, 3.6], "r²SCAN+rVV10": [-6.32, 0.0, 3.7, 3.6, 3.6], "optB88-vdW": [-6.2, 0.0, 3.7, 3.6, 3.6], "RPBE": [-4.17, 0.0, 3.7, 3.5, 2.4]}, {"step": "ScCl3* → ScCl2* + Cl*", "rev-vdW-DF2": [0.64, 0.79, 4.4, 5.9, 6.9], "r²SCAN+rVV10": [0.55, 0.75, 4.8, 6.2, 7.2], "optB88-vdW": [0.62, 0.76, 4.8, 6.2, 7.2], "RPBE": [0.51, 0.73, 5.1, 6.4, 7.4], "bonds_at_the_saddle": "Sc–Cl 3.71 Å", "log10_prefactor": 12.8}, {"step": "ScCl2* → ScCl* + Cl*", "note": "Its lowest proposed path had no saddle. Any further barrier is the height of a pose on that path over the lowest one.", "rev-vdW-DF2": [0.8, 0.93, 3.4, 5.2, 6.4], "r²SCAN+rVV10": [0.85, 0.99, 2.7, 4.6, 6.0], "optB88-vdW": [0.8, 0.93, 3.4, 5.2, 6.4], "RPBE": [0.77, 0.93, 3.3, 5.1, 6.4], "log10_prefactor": 13.3}, {"step": "ScCl* → Sc* + Cl*", "rev-vdW-DF2": [0.58, 0.74, 4.8, 6.1, 7.1], "r²SCAN+rVV10": [0.74, 0.84, 3.7, 5.3, 6.4], "optB88-vdW": [0.58, 0.74, 4.8, 6.2, 7.2], "RPBE": [0.58, 0.75, 4.7, 6.1, 7.1], "bonds_at_the_saddle": "Sc–Cl 3.53 Å", "log10_prefactor": 12.7}, {"step": "Cl* + Si* → SiCl*", "times": "3/2", "rev-vdW-DF2": [1.16, 1.19, -0.1, 2.1, 3.6], "r²SCAN+rVV10": [1.39, 1.39, -2.0, 0.5, 2.3], "optB88-vdW": [1.19, 1.19, -0.2, 2.0, 3.6], "RPBE": [1.32, 1.32, -1.2, 1.2, 2.9], "bonds_at_the_saddle": "Si–Cl 3.17 Å", "log10_prefactor": 12.5}, {"step": "SiCl* + Cl* → SiCl2*", "times": "3/2", "rev-vdW-DF2": [1.14, 1.16, 0.0, 2.2, 3.7], "r²SCAN+rVV10": [1.32, 1.34, -1.8, 0.7, 2.4], "optB88-vdW": [1.2, 1.21, -0.4, 1.8, 3.4], "RPBE": [1.27, 1.27, -1.0, 1.3, 3.0], "bonds_at_the_saddle": "Si–Cl 2.60 Å", "log10_prefactor": 12.4}, {"step": "SiCl2* → SiCl2(g)", "times": "3/2", "rev-vdW-DF2": [3.24, 3.24, -17.0, -11.2, -7.1], "r²SCAN+rVV10": [3.43, 3.43, -19.1, -12.9, -8.6], "optB88-vdW": [3.29, 3.29, -17.5, -11.6, -7.5], "RPBE": [2.38, 2.38, -7.9, -3.7, -0.7], "log10_prefactor": 17.3}, {"step": "Sc* → Sc(s)", "reaction_energy_eV": {"rev-vdW-DF2": -1.38, "r²SCAN+rVV10": -1.45, "optB88-vdW": -1.35, "RPBE": -1.39}}, {"step": "Sc(s) + Si* → ScSi(s)", "reaction_energy_eV": {"rev-vdW-DF2": -1.31, "r²SCAN+rVV10": -1.31, "optB88-vdW": -1.24, "RPBE": -1.1}}]}, {"dose": "SiH3CH3", "sum": "5/2 SiH3CH3(g) → 5/2 H2(g) + 5/2 CH4(g) + 5/2 Si*", "steps": [{"step": "SiH3CH3(g) → SiH3CH3*", "times": "5/2", "rev-vdW-DF2": [-1.1, 0.0, 5.1, 5.0, 5.0], "r²SCAN+rVV10": [-1.18, 0.0, 5.1, 5.0, 5.0], "optB88-vdW": [-1.13, 0.0, 5.1, 5.0, 5.0], "RPBE": [-0.48, 0.0, 5.1, 5.0, 5.0]}, {"step": "SiH3CH3* → SiH2CH3* + H*", "times": "5/2", "rev-vdW-DF2": [-0.19, 0.18, 11.5, 11.8, 11.9], "r²SCAN+rVV10": [-0.18, 0.23, 11.0, 11.3, 11.6], "optB88-vdW": [-0.23, 0.2, 11.4, 11.6, 11.8], "RPBE": [-0.3, 0.23, 11.1, 11.4, 11.6], "bonds_at_the_saddle": "Si–H 2.10 Å", "log10_prefactor": 13.4}, {"step": "SiH2CH3* → SiHCH3* + H*", "times": "5/2", "rev-vdW-DF2": [-0.1, 0.29, 10.2, 10.7, 10.9], "r²SCAN+rVV10": [-0.11, 0.33, 9.8, 10.3, 10.6], "optB88-vdW": [-0.06, 0.37, 9.4, 10.0, 10.3], "RPBE": [0.11, 0.43, 8.8, 9.4, 9.9], "bonds_at_the_saddle": "Si–H 2.17 Å", "log10_prefactor": 13.2}, {"step": "SiHCH3* → SiCH3* + H*", "times": "5/2", "rev-vdW-DF2": [-0.17, 0.44, 8.7, 9.4, 9.9], "r²SCAN+rVV10": [-0.21, 0.49, 8.2, 9.0, 9.6], "optB88-vdW": [-0.18, 0.47, 8.4, 9.2, 9.7], "RPBE": [-0.14, 0.54, 7.6, 8.5, 9.2], "bonds_at_the_saddle": "Si–H 2.40 Å", "log10_prefactor": 13.3}, {"step": "SiCH3* → CH3* + Si*", "times": "5/2", "rev-vdW-DF2": [-0.33, 0.58, 8.2, 9.3, 10.0], "r²SCAN+rVV10": [-0.42, 0.6, 8.0, 9.1, 9.8], "optB88-vdW": [-0.38, 0.53, 8.7, 9.6, 10.3], "RPBE": [-0.45, 0.48, 9.3, 10.1, 10.7], "bonds_at_the_saddle": "C–Si 2.83 Å", "log10_prefactor": 14.3}, {"step": "CH3* + H* → CH4*", "times": "5/2", "rev-vdW-DF2": [-0.01, 1.19, 1.1, 3.4, 4.9], "r²SCAN+rVV10": [0.01, 1.29, 0.1, 2.5, 4.2], "optB88-vdW": [0.05, 1.26, 0.4, 2.7, 4.4], "RPBE": [-0.13, 1.19, 1.1, 3.3, 4.9], "bonds_at_the_saddle": "C–H 1.70 Å", "log10_prefactor": 13.8}, {"step": "CH4* → CH4(g)", "times": "5/2", "rev-vdW-DF2": [0.26, 0.26, 11.2, 11.5, 11.6], "r²SCAN+rVV10": [0.29, 0.29, 10.8, 11.1, 11.4], "optB88-vdW": [0.29, 0.29, 10.8, 11.2, 11.4], "RPBE": [-0.05, 0.0, 13.0, 13.1, 13.1], "log10_prefactor": 13.7}, {"step": "2 H* → H2*", "times": "5/2", "rev-vdW-DF2": [0.55, 1.13, 2.1, 4.2, 5.7], "r²SCAN+rVV10": [0.62, 1.21, 1.3, 3.5, 5.1], "optB88-vdW": [0.6, 1.19, 1.5, 3.7, 5.2], "RPBE": [0.55, 1.19, 1.5, 3.7, 5.2], "bonds_at_the_saddle": "H–H 1.36 Å", "log10_prefactor": 14.1}, {"step": "H2* → H2(g)", "times": "5/2", "rev-vdW-DF2": [0.22, 0.22, 11.9, 12.1, 12.3], "r²SCAN+rVV10": [0.24, 0.24, 11.7, 11.9, 12.1], "optB88-vdW": [0.22, 0.22, 11.8, 12.1, 12.2], "RPBE": [0.05, 0.05, 13.0, 13.1, 13.1], "log10_prefactor": 14.0}]}]}, "competing_reactions": {"fastest_steps_of_each_reactant_and_ligand": {"ScCl3*": [{"step": "ScCl3* → ScCl2* + Cl*", "values": "as above"}, {"step": "ScCl3* + SiH3* → ScCl2* + SiH3Cl*", "note": "Its lowest proposed path had no saddle. Any further barrier is the height of a pose on that path over the lowest one.", "rev-vdW-DF2": [2.17, 2.39, -12.6, -8.1, -5.0], "r²SCAN+rVV10": [2.17, 2.45, -13.2, -8.6, -5.4], "optB88-vdW": [2.31, 2.47, -13.4, -8.8, -5.5], "RPBE": [2.1, 2.39, -12.5, -8.1, -4.9], "log10_prefactor": 12.9}, {"step": "ScCl3* + Si* → ScCl2* + SiCl*", "rev-vdW-DF2": [1.8, 2.54, -14.0, -9.3, -6.0], "r²SCAN+rVV10": [1.94, 2.84, -17.2, -12.0, -8.2], "optB88-vdW": [1.81, 2.59, -14.5, -9.7, -6.3], "RPBE": [1.83, 2.69, -15.6, -10.6, -7.1], "bonds_at_the_saddle": "Sc–Cl 4.10 Å, Cl–Si 2.54 Å", "log10_prefactor": 13.1}, {"step": "ScCl3* → ScCl3(g)", "rev-vdW-DF2": [3.99, 3.99, -24.1, -16.9, -11.8], "r²SCAN+rVV10": [4.23, 4.23, -26.6, -18.9, -13.6], "optB88-vdW": [4.13, 4.13, -25.5, -18.1, -12.8], "RPBE": [2.87, 2.87, -12.1, -7.0, -3.4], "log10_prefactor": 18.2}], "SiH3CH3*": [{"step": "SiH3CH3* → SiH2CH3* + H*", "values": "as above"}, {"step": "SiH3CH3* → SiH3* + CH3*", "rev-vdW-DF2": [0.02, 0.59, 7.2, 8.3, 9.0], "r²SCAN+rVV10": [0.03, 0.64, 6.8, 7.9, 8.7], "optB88-vdW": [-0.04, 0.54, 7.8, 8.7, 9.4], "RPBE": [-0.01, 0.61, 7.1, 8.1, 8.9], "bonds_at_the_saddle": "C–Si 2.75 Å", "log10_prefactor": 13.5}, {"step": "SiH3CH3* → SiH3CH3(g)", "rev-vdW-DF2": [1.1, 1.1, 4.4, 6.4, 7.7], "r²SCAN+rVV10": [1.18, 1.18, 3.6, 5.7, 7.2], "optB88-vdW": [1.13, 1.13, 4.1, 6.1, 7.5], "RPBE": [0.48, 0.48, 11.0, 11.9, 12.4], "log10_prefactor": 16.0}]}, "the_precursor_alone": {"about": "One dose and purge of the precursor on the clean face at 400 °C, in rev-vdW-DF2's simulation.", "gases_given_off_less_taken_up_per_nm2": {"[ScCl3]2(g)": -1.4, "ScCl3(g)": -0.012}, "left_on_each_nm2": {"ScCl3*": 2.7}, "one_of_its_routes": "[ScCl3]2(g) → 2 ScCl3*", "steps": [{"step": "[ScCl3]2(g) → 2 ScCl3*", "values": "as above"}]}, "by_thermodynamics": {"about": "Each reactant's most favourable overall reaction by itself or with the film, whatever its rate, among the calculated solids and this network's gases, by rev-vdW-DF2's free energy at 300 °C.", "ScCl3": {"reaction": "[ScCl3]2(g) → 2 ScCl3(s)", "electronic energy, and free energy at 200, 300 and 400 °C with each gas at 1 bar, in eV": {"rev-vdW-DF2": [-2.75, -1.5, -1.25, -1.01], "r²SCAN+rVV10": [-3.13, -1.87, -1.63, -1.38], "optB88-vdW": [-3.13, -1.88, -1.63, -1.39], "RPBE": [-0.75, 0.51, 0.75, 1.0]}, "agreement": "The functionals disagree on the sign at 300 °C, where they differ by up to 2.38 eV, or 181% of its mean size."}, "SiH3CH3": {"reaction": "SiH3CH3(g) → SiC(s) + 3 H2(g)", "electronic energy, and free energy at 200, 300 and 400 °C with each gas at 1 bar, in eV": {"rev-vdW-DF2": [-0.01, -1.2, -1.38, -1.57], "r²SCAN+rVV10": [0.08, -1.11, -1.29, -1.48], "optB88-vdW": [0.03, -1.17, -1.35, -1.53], "RPBE": [0.6, -0.59, -0.77, -0.96]}, "agreement": "The functionals agree on the sign at 300 °C, where they differ by up to 0.61 eV, or 51% of its mean size."}}, "decomposition_in_the_gas": {"method": "Single points in Gaussian bases in our DFT code, on PBE0-D3(BJ) structures, for the single steps that a search with the learned potential OrbMol-v2 found likeliest. Saddles have transition-state theory's rates, and bonds that break without one a ceiling, from rejoining at every collision. The rates are for 10 Pa of the vapour in 100 Pa of N2, and are forward ones alone, so less is lost where the products rejoin. Surfaces, chains and routes of several steps aren't counted, and can be far faster. Against 5 measured rates of silanes' and aluminium alkyls' eliminations at high pressure, the rates were off by a mean factor of 18.1 in ωB97M-V, 19.8 in PBE0-D3(BJ) and 86.0 in r²SCAN-D4. As free-energy barriers, in ωB97M-V, 8 differences between them of over 0.2 eV (0.68 on average) were 29% off, and 100% had the right sign. So ωB97M-V missed our pass mark (tenfold, with differences under 50% off and 85% right in sign). No transition metal's rate was checked, nor the slowing at low pressure. These rates aren't in the simulation.", "ScCl3": {"fastest_at_400_°C": "ScCl3 → ScCl2 + Cl", "doubts": ["Some of these results are doubtful; see the notes after them."], "log10 of the calculated channels' forward rate per second at 200, 300 and 400 °C": {"ωB97M-V": [-44.1, -33.1, -25.4], "PBE0-D3(BJ)": [-44.3, -33.2, -25.5], "r²SCAN-D4": [-45.4, -34.1, -26.3], "ωB97M(2)": [-45.1, -33.9, -26.1], "CCSD(T)": [-46.0, -34.6, -26.7]}, "notes_on_the_results": {"doubts": ["These are the rates of the route through single ScCl3 alone, and neither the vapour's rate nor a ceiling on it: at 300 °C it's mostly oligomers, which may decompose far faster by themselves.", "The splitting of Sc2Cl6 isn't counted as decomposition. In ωB97M-V, under 0.1% of the formula units in 10 Pa are single ScCl3 at 100 °C, and 5.1% at 400 °C. The total lacks their reactions with each other, and the oligomers' own channels."]}}, "SiH3CH3": {"fastest_at_400_°C": "SiH3CH3 → SiHCH3 + H2", "doubts": ["This molecule is one of the check's. At 915 °C and high pressure, ωB97M-V's rate for single molecules is 1.8 times too slow."], "log10 of the calculated channels' forward rate per second at 200, 300 and 400 °C": {"ωB97M-V": [-14.1, -9.2, -5.7], "PBE0-D3(BJ)": [-12.9, -8.2, -4.9], "r²SCAN-D4": [-12.6, -7.9, -4.7], "ωB97M(2)": [-15.1, -10.0, -6.4], "CCSD(T)": [-14.6, -9.5, -6.0]}}}}, "simulated_growth": {"about": "Simulated every 25 °C. Growth is the metal's atoms a nm² in the last cycle, and counts from 0.15. It's unlimited, as in chemical vapour deposition, if it's over 30 or if a dose of the precursor by itself still deposits over a quarter as much after 200 to 1,900 s of it, on the shared steps, which lack any traps or routes that this cycle's add. That deposit may then still be changing, by tenfold or more. What one reactant deposits otherwise is named at about that share, and etching is a net loss of the metal. Such rates assume an endless supply of gas. Self-limited growth needn't be saturated, since the cycle may clear the residues that stop a reactant by itself. A window is where growth is self-limited, the metal's share of the deposit is within 9 at.% of the film's, the precursor doesn't go on depositing with its residues, and no foreign solid is named. One is named only if it's favoured at the end of every dose (in unlimited growth, of the precursor's), among the elements and the incomplete set of compounds, nearly all binary, that were calculated. The face also has to hold over one atom a nm² of each of its foreign elements, even if only in whole ligands, so a solid may be favoured within a window too. Of several, the one that gains most for each of its atoms is named, though another may be more stable. All four functionals put every checked deposition from a halide, a carbonyl or RuO4 too far uphill, by about half of its enthalpy's mean size, so a lack of growth, or etching, may be false even where they agree.", "doubt": "In rev-vdW-DF2 ScCl3's dose is over 10,000 times its vapour pressure at 50 to 350 °C, so it would probably just condense there. The model doesn't let it, so any growth there may be false.", "rev-vdW-DF2": {"outcomes": {"50 °C": "no growth of ScSi, with solid C favoured", "75 to 500 °C": "no growth of ScSi", "525 to 650 °C": "no growth of ScSi, with solid SiC favoured"}, "°C": [100, 150, 200, 250, 300, 350, 400], "Sc in a cycle": [0, 0, 0, 0, 0, 0, 0], "Si in a cycle": [0, 0, 0, 0, 0, 0, 0], "Sc from the precursor alone": [0, 0, 0, 0, 0, 0, 0], "still_changing_in_the_last_cycle": "600 to 650 °C", "at_400_°C_where_the_cycles_give_no_growth": {"left_on_each_nm2": {"Si*": 18, "ScCl3*": 2.6, "C2*": 0.15}, "most_limiting_step": "ScCl* → Sc* + Cl*, in the dose and purge of SiH3CH3. Its barrier on the bare face is 0.74 eV. Made ten times faster both ways, it raises the growth a few cycles later from 4.4e-05 to 0.00031, the most of 25 tried that pile up no residue. Over the last 20 of 200 more cycles the mean growth is 5.9e-05 with that haste, and 2.2e-05 without. It makes a bare adatom, which real growth may not need."}}, "r²SCAN+rVV10": {"outcomes": {"50 to 75 °C": "no growth of ScSi, with solid SiC favoured", "100 to 650 °C": "no growth of ScSi"}, "°C": [100, 150, 200, 250, 300, 350, 400], "Sc in a cycle": [0, 0, 0, 0, 0, 0, 0], "Si in a cycle": [0, 0, 0, 0, 0, 0, 0], "Sc from the precursor alone": [0, 0, 0, 0, 0, 0, 0], "at_400_°C_where_the_cycles_give_no_growth": {"left_on_each_nm2": {"Si*": 17, "ScCl3*": 2.7}, "most_limiting_step": "ScCl* → Sc* + Cl*, in the dose and purge of SiH3CH3. Its barrier on the bare face is 0.84 eV. Made ten times faster both ways, it raises the growth a few cycles later from 9.5e-06 to 6.8e-05, the most of 16 tried that pile up no residue. Over the last 20 of 200 more cycles the mean growth is 1.3e-05 with that haste, and 4.9e-06 without. It makes a bare adatom, which real growth may not need."}}, "optB88-vdW": {"outcomes": {"50 to 75 °C": "no growth of ScSi, with solid C favoured", "100 to 525 °C": "no growth of ScSi", "550 to 650 °C": "no growth of ScSi, with solid SiC favoured"}, "°C": [100, 150, 200, 250, 300, 350, 400], "Sc in a cycle": [0, 0, 0, 0, 0, 0, 0], "Si in a cycle": [0, 0, 0, 0, 0, 0, 0], "Sc from the precursor alone": [0, 0, 0, 0, 0, 0, 0], "still_changing_in_the_last_cycle": "625 to 650 °C", "at_400_°C_where_the_cycles_give_no_growth": {"left_on_each_nm2": {"Si*": 17, "ScCl3*": 2.7, "C2*": 0.079}, "most_limiting_step": "ScCl* → Sc* + Cl*, in the dose and purge of SiH3CH3. Its barrier on the bare face is 0.74 eV. Made ten times faster both ways, it raises the growth a few cycles later from 3.9e-05 to 0.00027, the most of 17 tried that pile up no residue. Over the last 20 of 200 more cycles the mean growth is 5.4e-05 with that haste, and 2e-05 without. It makes a bare adatom, which real growth may not need."}}, "RPBE": {"outcomes": {"50 °C": "no growth of ScSi", "75 to 100 °C": "no growth of ScSi, with solid C favoured", "125 to 650 °C": "no growth of ScSi"}, "°C": [100, 150, 200, 250, 300, 350, 400], "Sc in a cycle": [0, 0, 0, 0, 0, 0, 0], "Si in a cycle": [0, 0, 0, 0, 0, 0, 0], "Sc from the precursor alone": [0, 0, 0, 0, 0, 0.012, 0.021], "at_400_°C_where_the_cycles_give_no_growth": {"left_on_each_nm2": {"Si*": 16, "Cl*": 3.0}, "most_limiting_step": "None was found within a few cycles, but making SiCl* + Cl* → SiCl2* ten times faster both ways helps later. Over the last 20 of 200 more cycles the mean growth is 0.00091 with that haste, and 0.00026 without. No other step was followed so long."}}, "rev-vdW-DF2, if every adsorbate crowds every other": {"50 to 650 °C": "no growth of ScSi"}, "rev-vdW-DF2, if a metal atom can join or leave the film with one halogen, as at a kink": {"50 °C": "no growth of ScSi, with solid C favoured", "75 to 450 °C": "no growth of ScSi", "475 to 500 °C": "no growth of ScSi, with solid SiC favoured", "525 to 650 °C": "self-limited growth, with solid SiC favoured"}}, "one_simulated_cycle": {"about": "Cycle 100 of rev-vdW-DF2's simulation at 400 °C, on each nm². Only the largest amounts are given.", "doses": [{"dose": "ScCl3", "gases_given_off_less_taken_up": {"ScCl3(g)": 0.15, "[ScCl3]2(g)": -0.078}, "left_after_its_purge": {"Si*": 18, "ScCl3*": 2.6, "C2*": 0.15}, "change_in_solids": {}}, {"dose": "SiH3CH3", "gases_given_off_less_taken_up": {"ScCl3(g)": 0.0083}, "left_after_its_purge": {"Si*": 18, "ScCl3*": 2.6, "C2*": 0.15}, "change_in_solids": {}}]}, "simulated_window_up_to_400_°C": {"rev-vdW-DF2": "none", "r²SCAN+rVV10": "none", "optB88-vdW": "none", "RPBE": "none", "agreement": "No functional has one.", "rev-vdW-DF2, if every adsorbate crowds every other": "none", "rev-vdW-DF2, if the steps whose tops weren't found have no barrier": "none", "rev-vdW-DF2, if a metal atom can join or leave the film with one halogen, as at a kink": "none"}}